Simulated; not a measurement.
{"formula": "RbBaScSi3O9", "space_group": "P2_1/c", "property": "point defect", "of": {"defect": "Tm on Sc's site"}, "method": {"name": "HSE06 supercell at one k-point, with the atoms held where r²SCAN left them after a search in PBEsol, and corrected for its size, with the 4f electrons of Tm held in the core, as many as Tm³⁺ has", "program": "VASP 6.6.1, with our DFT code for the band gap and the permittivities, and pydefect 0.10.1 for the correction", "known_error": "This sort of defect wasn't checked systematically, but donors' levels deeper than 0.1 eV were 0.3 eV from measured ones on average, and anion vacancies' 0.5 eV; any level at which the 4f shell of Tm gains or loses an electron is missing, and so is any charge that needs one."}, "notes": ["Charges from +2 to −2 were calculated, in a supercell of 120 atoms whose images lie 12.4 Å apart. There, at one mean-value k-point, away from Γ, VASP relaxed 17 defect structures with PBEsol, and then, with r²SCAN, the best at each charge that the defect held. A relaxation stops, often at its first step in the second functional, once it is predicted to gain under 4 meV more in the first or 8 meV in the second, and that gain is counted. One that runs out of steps may have up to 50 meV left. The size correction (after Kumagai and Oba) uses a static permittivity of 8.5 to 10.1 by axis.", "An electron that might trap itself beside it wasn't sought.", "The remaining notes are on the crystal's structure and ground state.", "The gap in r²SCAN is typically 20 to 30% too narrow, by our tests."], "caution": "Some of these results are doubtful; see the notes after them.", "values": {"stable_charges": null, "transition_levels": null}, "structure": {"cell": {"a": 6.97, "b": 10.226, "c": 13.758, "beta": 120.36}, "sites": [["Rb", "4e", 0.1648, 0.0537, 0.4207], ["Ba", "4e", 0.1711, 0.0588, 0.9122], ["Sc", "4e", 0.4777, 0.5039, 0.7343], ["Si", "4e", 0.1155, 0.2482, 0.6229], ["Si", "4e", 0.2503, 0.7465, 0.816], ["Si", "4e", 0.3698, 0.7357, 0.058], ["O", "4e", 0.0092, 0.2478, 0.2067], ["O", "4e", 0.0998, 0.7149, 0.0048], ["O", "4e", 0.1939, 0.1072, 0.1107], ["O", "4e", 0.2408, 0.6297, 0.7364], ["O", "4e", 0.2793, 0.1275, 0.6536], ["O", "4e", 0.3014, 0.6069, 0.295], ["O", "4e", 0.4097, 0.706, 0.9498], ["O", "4e", 0.44, 0.6132, 0.5899], ["O", "4e", 0.4945, 0.1252, 0.352]], "relaxed_in": "r²SCAN", "starting_structure": "a measured one from the Crystallography Open Database"}, "ground_state": {"method": "r²SCAN", "program": "our DFT code", "energy_above_hull_meV_per_atom": 0, "magnetic_order": "none"}, "notes_on_the_results": {"notes": ["VASP then ran HSE06 on two of the defect's structures and on the perfect cell, with the atoms held. Those are the states that were stable in r²SCAN or might become so, and the hybrid hasn't tested any other charge. The valence-band top is the perfect cell's highest level, moved by r²SCAN's step from its k-point to the true top, and the gap of 6.5 eV is HSE06's by our DFT code.", "Its levels in HSE06 aren't settled, since the study in r²SCAN, with self-interaction taken out, traps a hole on it, and the hybrid binds it less than that study does, and by under 0.6 eV if at all, on a structure from that study.", "Counting from the valence-band top, the study from r²SCAN's energies, in the same gap, has (+1/0) at 1.07 eV. That study's energy at a charge of +1 isn't plain r²SCAN's, whose self-interaction tends to spread a carrier. The trapped hole's energy is taken from its orbital, as calculated in the same structure without that carrier. Not all of that study's levels are settled.", "These further numbers aren't settled. By HSE06's own states, at +1 and 0, (+1/0) lies 0.22 eV above the valence-band top."]}, "run_times": {"this_property": ["Our DFT code, r²SCAN single point (60 atoms, 12 k-points): 15 s on 16 vCPUs (Intel Xeon).", "Our DFT code, HSE06 single point with band energies (60 atoms, 8 k-points, bands at 1 k-point): 5.2 min on 32 vCPUs (Intel Xeon).", "Our DFT code, r²SCAN single point with band energies (60 atoms, 36 k-points, bands at 4 k-points): 16 s on 16 vCPUs (AMD EPYC).", "Our DFT code, r²SCAN DFPT Γ-point phonons, permittivity and Born charges with their ground state (60 atoms, 12 k-points, further k-points of its own for the field's response): 4.9 min on 16 vCPUs (Intel Xeon).", "pydefect, finite-size charge corrections, 22 runs: 2 to 3 s each on 4 vCPUs, summing to 50 s.", "Its runs, timed or not, include those on the perfect crystal, and the semilocal search for the defect's structures."]}}